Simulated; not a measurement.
{"series": "On surfaces of HfF₄, BBr₃ hands one Br to a metal atom, and leaves with one of the surface's halogen atoms", "what_changes": "the face or the site", "about": "These values are gathered from the members' own records, and the series may have further members that aren't given here. A pair of members is compared in the methods that have both. The methods disagree on it if two put it in opposite orders, each by more than any stated margin, and it's otherwise too close to tell if one is within that margin. Signs are counted likewise. A percentage is null where the mean size is within the margin. Agreement between methods doesn't show that they're right.", "quantities": [{"quantity": "the saddle's energy from the gas, in eV", "methods_and_checks": ["A model of a step in thermal atomic layer etching. Materials and reagents are varied systematically, so this pair needn't be a known or workable etch. A star marks what is bound to the surface. Each gas is the one written molecule, though some would condense or form dimers, as those of Al and Ga do strongly. Plane-wave PAW DFT on slabs in the DFT code, with no zero-point terms. A learned potential proposed the structures, r²SCAN+rVV10 converged them, and any other method is a single point on those. This sort missed our check against the temperatures at which chlorosilanes begin to exchange Cl for F on fluoride powders, which tests only an order. Over 14 cases, the path's highest point over the free reagent in r²SCAN+rVV10 put 16 of 22 like pairs (73%) in the measured order, where the mark was 75% and chance gives 50%. No other reagent or sort of surface was tested. Si(CH₃)₄, which doesn't react, lay above SiCl₄ on 5 of the 5 fluorides that have both values, where the mark was 5 of 6. No single step's measured barrier was found. RPBE has no dispersion term, so can put a state that dispersion binds, as it does a large adsorbed molecule, far too high. The methods' agreement is therefore also counted without it. A search with twice the effort and another seed led DFT to a highest saddle or a product over 0.1 eV lower in 8 of 28 repeated cases (by up to 1.19 eV), and to another sort of outcome in 3. On bare oxides alone, it found a lower one in 4 of 7. "], "members": [{"member": "HfF₄(100)", "note": "F* + BBr₃ → Br* + BFBr₂. B goes to a terminal F of the same Hf atom. In r²SCAN+rVV10 another proposed path, which wasn't followed, has a saddle 0.4 eV lower. Its own record lists a doubt.", "r²SCAN+rVV10": -0.32, "HSE06-D3(BJ)": -0.31, "rev-vdW-DF2": -0.12, "RPBE": 0.72, "ωB97M-V": -0.35}, {"member": "amorphous HfF₄", "note": "F* + BBr₃ → Br* + BFBr₂. B goes to a terminal F of the same Hf atom. Its own record lists a doubt.", "r²SCAN+rVV10": -0.39, "HSE06-D3(BJ)": -0.37, "rev-vdW-DF2": -0.21, "RPBE": 0.63, "ωB97M-V": -0.37}], "agreement": {"margin": 0.03, "all methods but RPBE": {"on_each_member's_sign": {"agree": 2, "disagree": 0}, "on_each_pair's_order": {"agree": 0, "disagree": 0, "too_close_to_tell": 1}}, "all methods": {"on_each_member's_sign": {"agree": 0, "disagree": 2}, "on_each_pair's_order": {"agree": 0, "disagree": 0, "too_close_to_tell": 1}}, "HSE06-D3(BJ) against r²SCAN+rVV10": {"on_each_member's_sign": {"agree": 2, "disagree": 0}, "on_each_pair's_order": {"agree": 1, "disagree": 0}, "mean_difference": 0.015, "mean_absolute_difference_as_percent_of_the_mean_size": 4.2, "mean_absolute_difference_in_changes_between_members_as_percent_of_their_mean_size": 14.3}, "rev-vdW-DF2 against r²SCAN+rVV10": {"on_each_member's_sign": {"agree": 2, "disagree": 0}, "on_each_pair's_order": {"agree": 1, "disagree": 0}, "mean_difference": 0.19, "mean_absolute_difference_as_percent_of_the_mean_size": 53.5, "mean_absolute_difference_in_changes_between_members_as_percent_of_their_mean_size": 28.6}, "ωB97M-V against r²SCAN+rVV10": {"on_each_member's_sign": {"agree": 2, "disagree": 0}, "on_each_pair's_order": {"agree": 0, "disagree": 0, "too_close_to_tell": 1}, "mean_difference": -0.005, "mean_absolute_difference_as_percent_of_the_mean_size": 7.0, "mean_absolute_difference_in_changes_between_members_as_percent_of_their_mean_size": 71.4}, "RPBE against r²SCAN+rVV10": {"on_each_member's_sign": {"agree": 0, "disagree": 2}, "on_each_pair's_order": {"agree": 1, "disagree": 0}, "mean_difference": 1.03, "mean_absolute_difference_as_percent_of_the_mean_size": 290.1, "mean_absolute_difference_in_changes_between_members_as_percent_of_their_mean_size": 28.6}}}, {"quantity": "the adsorption energy, in eV", "methods_and_checks": ["A model of a step in thermal atomic layer etching. Materials and reagents are varied systematically, so this pair needn't be a known or workable etch. A star marks what is bound to the surface. Each gas is the one written molecule, though some would condense or form dimers, as those of Al and Ga do strongly. Plane-wave PAW DFT on slabs in the DFT code, with no zero-point terms. A learned potential proposed the structures, r²SCAN+rVV10 converged them, and any other method is a single point on those. This sort missed our check against the temperatures at which chlorosilanes begin to exchange Cl for F on fluoride powders, which tests only an order. Over 14 cases, the path's highest point over the free reagent in r²SCAN+rVV10 put 16 of 22 like pairs (73%) in the measured order, where the mark was 75% and chance gives 50%. No other reagent or sort of surface was tested. Si(CH₃)₄, which doesn't react, lay above SiCl₄ on 5 of the 5 fluorides that have both values, where the mark was 5 of 6. No single step's measured barrier was found. RPBE has no dispersion term, so can put a state that dispersion binds, as it does a large adsorbed molecule, far too high. The methods' agreement is therefore also counted without it. A search with twice the effort and another seed led DFT to a highest saddle or a product over 0.1 eV lower in 8 of 28 repeated cases (by up to 1.19 eV), and to another sort of outcome in 3. On bare oxides alone, it found a lower one in 4 of 7. "], "members": [{"member": "HfF₄(100)", "note": "F* + BBr₃ → Br* + BFBr₂. The gas is bound as an adduct, by its B to the surface's F. Its own record lists a doubt.", "r²SCAN+rVV10": -0.73, "HSE06-D3(BJ)": -0.61, "rev-vdW-DF2": -0.37, "RPBE": 0.81, "ωB97M-V": -0.7}, {"member": "amorphous HfF₄", "note": "F* + BBr₃ → Br* + BFBr₂. The gas is bound as an adduct, by its B to the surface's F. Its own record lists a doubt.", "r²SCAN+rVV10": -0.72, "HSE06-D3(BJ)": -0.69, "rev-vdW-DF2": -0.45, "RPBE": 0.57, "ωB97M-V": -0.69}], "agreement": {"margin": 0.03, "all methods but RPBE": {"on_each_member's_sign": {"agree": 2, "disagree": 0}, "on_each_pair's_order": {"agree": 0, "disagree": 0, "too_close_to_tell": 1}}, "all methods": {"on_each_member's_sign": {"agree": 0, "disagree": 2}, "on_each_pair's_order": {"agree": 0, "disagree": 0, "too_close_to_tell": 1}}, "HSE06-D3(BJ) against r²SCAN+rVV10": {"on_each_member's_sign": {"agree": 2, "disagree": 0}, "on_each_pair's_order": {"agree": 0, "disagree": 0, "too_close_to_tell": 1}, "mean_difference": 0.075, "mean_absolute_difference_as_percent_of_the_mean_size": 10.3, "mean_absolute_difference_in_changes_between_members_as_percent_of_their_mean_size": null}, "rev-vdW-DF2 against r²SCAN+rVV10": {"on_each_member's_sign": {"agree": 2, "disagree": 0}, "on_each_pair's_order": {"agree": 0, "disagree": 0, "too_close_to_tell": 1}, "mean_difference": 0.315, "mean_absolute_difference_as_percent_of_the_mean_size": 43.4, "mean_absolute_difference_in_changes_between_members_as_percent_of_their_mean_size": null}, "ωB97M-V against r²SCAN+rVV10": {"on_each_member's_sign": {"agree": 2, "disagree": 0}, "on_each_pair's_order": {"agree": 0, "disagree": 0, "too_close_to_tell": 1}, "mean_difference": 0.03, "mean_absolute_difference_as_percent_of_the_mean_size": 4.1, "mean_absolute_difference_in_changes_between_members_as_percent_of_their_mean_size": null}, "RPBE against r²SCAN+rVV10": {"on_each_member's_sign": {"agree": 0, "disagree": 2}, "on_each_pair's_order": {"agree": 0, "disagree": 0, "too_close_to_tell": 1}, "mean_difference": 1.42, "mean_absolute_difference_as_percent_of_the_mean_size": 195.2, "mean_absolute_difference_in_changes_between_members_as_percent_of_their_mean_size": null}}}, {"quantity": "the reaction energy, in eV", "methods_and_checks": ["A model of a step in thermal atomic layer etching. Materials and reagents are varied systematically, so this pair needn't be a known or workable etch. A star marks what is bound to the surface. Each gas is the one written molecule, though some would condense or form dimers, as those of Al and Ga do strongly. Plane-wave PAW DFT on slabs in the DFT code, with no zero-point terms. A learned potential proposed the structures, r²SCAN+rVV10 converged them, and any other method is a single point on those. This sort missed our check against the temperatures at which chlorosilanes begin to exchange Cl for F on fluoride powders, which tests only an order. Over 14 cases, the path's highest point over the free reagent in r²SCAN+rVV10 put 16 of 22 like pairs (73%) in the measured order, where the mark was 75% and chance gives 50%. No other reagent or sort of surface was tested. Si(CH₃)₄, which doesn't react, lay above SiCl₄ on 5 of the 5 fluorides that have both values, where the mark was 5 of 6. No single step's measured barrier was found. RPBE has no dispersion term, so can put a state that dispersion binds, as it does a large adsorbed molecule, far too high. The methods' agreement is therefore also counted without it. A search with twice the effort and another seed led DFT to a highest saddle or a product over 0.1 eV lower in 8 of 28 repeated cases (by up to 1.19 eV), and to another sort of outcome in 3. On bare oxides alone, it found a lower one in 4 of 7. "], "members": [{"member": "HfF₄(100)", "note": "F* + BBr₃ → Br* + BFBr₂. Its own record lists a doubt.", "r²SCAN+rVV10": -0.45, "HSE06-D3(BJ)": -0.48, "rev-vdW-DF2": -0.37, "RPBE": -0.21, "ωB97M-V": -0.48}, {"member": "amorphous HfF₄", "note": "F* + BBr₃ → Br* + BFBr₂. The surface after is in the lowest form that was found with the ligand on that atom, and not the path's own. r²SCAN+rVV10 chose that product, and in RPBE the path's own is lower. Its own record lists a doubt.", "r²SCAN+rVV10": -0.52, "rev-vdW-DF2": -0.42, "RPBE": -0.24, "HSE06-D3(BJ)": -0.54, "ωB97M-V": -0.54}], "agreement": {"margin": 0.03, "all methods but RPBE": {"on_each_member's_sign": {"agree": 2, "disagree": 0}, "on_each_pair's_order": {"agree": 1, "disagree": 0}}, "all methods": {"on_each_member's_sign": {"agree": 2, "disagree": 0}, "on_each_pair's_order": {"agree": 0, "disagree": 0, "too_close_to_tell": 1}}, "HSE06-D3(BJ) against r²SCAN+rVV10": {"on_each_member's_sign": {"agree": 2, "disagree": 0}, "on_each_pair's_order": {"agree": 1, "disagree": 0}, "mean_difference": -0.025, "mean_absolute_difference_as_percent_of_the_mean_size": 5.2, "mean_absolute_difference_in_changes_between_members_as_percent_of_their_mean_size": 14.3}, "rev-vdW-DF2 against r²SCAN+rVV10": {"on_each_member's_sign": {"agree": 2, "disagree": 0}, "on_each_pair's_order": {"agree": 1, "disagree": 0}, "mean_difference": 0.09, "mean_absolute_difference_as_percent_of_the_mean_size": 18.6, "mean_absolute_difference_in_changes_between_members_as_percent_of_their_mean_size": 28.6}, "ωB97M-V against r²SCAN+rVV10": {"on_each_member's_sign": {"agree": 2, "disagree": 0}, "on_each_pair's_order": {"agree": 1, "disagree": 0}, "mean_difference": -0.025, "mean_absolute_difference_as_percent_of_the_mean_size": 5.2, "mean_absolute_difference_in_changes_between_members_as_percent_of_their_mean_size": 14.3}, "RPBE against r²SCAN+rVV10": {"on_each_member's_sign": {"agree": 2, "disagree": 0}, "on_each_pair's_order": {"agree": 0, "disagree": 0, "too_close_to_tell": 1}, "mean_difference": 0.26, "mean_absolute_difference_as_percent_of_the_mean_size": 53.6, "mean_absolute_difference_in_changes_between_members_as_percent_of_their_mean_size": 57.1}}}]}